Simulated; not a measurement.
{"formula": "PaAsTe", "space_group": "I4/mmm", "property": "magnetic ordering temperature, exchange couplings and magnons", "method": {"name": "r²SCAN linear response, with a classical Monte Carlo", "program": "Our DFT code and UppASD 6.0.2"}, "notes": ["The spins are turned slightly, with all the electrons free to relax, and the energy is mapped on E = −Σ J e·e over pairs of unit vectors, so a positive J favours parallel spins.", "The response is on a k-mesh of 288 points, with 132 empty bands and a smearing of 0.1 eV.", "The Curie–Weiss temperature is much rougher than an ordering temperature, and can have the wrong sign where couplings compete.", "The remaining notes are on the crystal's structure and ground state.", "Few compounds of Pa have been made, so a missing competing phase is likelier than usual.", "A partly filled 5f shell has several states in r²SCAN, and a calculation can end in one that is up to 0.1 eV per atom above the lowest, with another gap and another ranking of the magnetic orders. In our tests, r²SCAN's volumes for metals with moments on uranium, plutonium or americium ran from 6% too small to 15% too large.", "The ground state's moments on protactinium are the spins alone, without the orbital moments that spin–orbit coupling brings. The real moments on protactinium, and their order, may be quite different, and in many such metals they vanish.", "DFT can miss strong correlation in the 5f bands of protactinium, so the real states at the Fermi level may be quite different."], "caution": "Some of these results are doubtful; see the notes after them.", "values": {"neel_temperature_K": null}, "structure": {"cell": {"a": 4.231, "c": 16.86}, "sites": [["Pa", "4e", 0, 0, 0.1158], ["As", "4c", 0, 0.5, 0], ["Te", "4e", 0, 0, 0.3141]], "relaxed_in": "r²SCAN+rVV10", "starting_structure": "a calculated one from the Alexandria database"}, "ground_state": {"method": "r²SCAN+rVV10", "program": "our DFT code", "energy_above_hull_meV_per_atom": 0, "magnetic_order": "antiferromagnetic"}, "notes_on_the_results": {"notes": ["Because of the f moments of Pa, none of the figures below is given as a value.", "In this calculation it is a metal. Its spins are Pa 0.53 μB, with what they induce around them. Spin–orbit coupling is left out, and the functional describes the f moments of Pa badly, so what follows may be far from the truth.", "The chief couplings in meV, each with the first atom's number of such neighbours and how their spins lie: Pa–Pa +5.31 (1 at 3.91 Å, parallel), +4.15 (2 at 4.23 Å, opposed), +0.27 (2 at 4.23 Å, parallel), +0.29 (2 at 5.42 Å, parallel), +0.17 (2 at 5.42 Å, opposed), −3.61 (2 at 5.76 Å, parallel), −2.65 (2 at 5.76 Å, opposed), −1.75 (4 at 5.98 Å, opposed), +1.40 (2 at 9.32 Å, parallel), +0.66 (2 at 9.32 Å, parallel). They are chosen by strength, number and nearness, and the strongest left out is Pa–Pa −0.67 (2 at 8.46 Å, parallel), +0.03 (2 at 8.46 Å, parallel).", "All of one atom's couplings add up to: Pa +4.40 meV. In such a sum each counts as positive where it favours this order. The model fades them out between 7 and 14 Å, and each sum is of the faded ones, though the chief couplings are given whole. Couplings that aren't listed change these sums markedly. Pairs that the crystal's symmetry relates have different couplings in this order, which no Heisenberg model on a rigid lattice would give. The couplings are therefore averaged, and then add up to: Pa +15.0 meV. In the model, parallel spins lie 7.9 meV per spin above this order, with the structure held.", "This order isn't quite stable in the model, but cooling it in UppASD finds nothing that is lower by a thousandth of its energy. That is for the averaged couplings. With those that were calculated, a small turn lowers this order's energy markedly, so a canted state or another order may lie lower.", "In a classical Monte Carlo (UppASD) it orders at 31 K, against 58 K in mean field. In one direction its order has next to no stiffness, since its layers or chains are hardly coupled or since couplings cancel, and a lone layer or chain of such spins never quite orders. So the Monte Carlo's figure is only an estimate: the temperature at which the order spreads across the finite sample that was simulated, or across one of its layers. Whether and where the real crystal orders would depend on its anisotropy and on quantum fluctuations, which are left out. Couplings that oppose this order cancel 48% of those that favour it. The Monte Carlo's figure is sensitive to errors in that share. The Curie–Weiss temperature is −2.7 K.", "Magnons, by UppASD's linear spin-wave theory without anisotropy: their band is 117 meV wide, and long waves travel at 27 km/s in the fastest direction. The long waves' speed in the slowest direction couldn't be settled. The higher magnons would be broadened by the electrons' spin flips. The model holds these small moments at a fixed size, so its magnons may be far off.", "Since the couplings that were calculated leave this order far from stable, neither its ordering temperatures nor its magnons count as values.", "The remaining notes are on the crystal's structure and ground state.", "An estimate puts this formula's other structure higher. It rests on a stored DFT result in VASP's r²SCAN+rVV10, shifted by a fit to the scale of our DFT code's r²SCAN+rVV10. Only the shift depends on a structure that a learned potential relaxed.", "DFT often gives a metal weak moments that the real one lacks, so this one's may not be real.", "Spin–orbit coupling takes the ground state's density of states at the Fermi level from 0.74 to 0.96 per eV per atom. So large a change may come from a sharp peak, and is then unreliable.", "Spin–orbit coupling takes the ground state's largest spin moment from 0.46 to 0.30 μB."]}, "run_times": {"this_property": ["Our DFT code, r²SCAN single point (12 atoms, 60 k-points, spin-polarised, light settings): 12 s on 4 vCPUs (AMD EPYC).", "Our DFT code, r²SCAN single point with exchange couplings (12 atoms, 288 k-points, spin-polarised): 27 min on 16 vCPUs (AMD EPYC).", "UppASD, classical Heisenberg Monte Carlo temperature scan with the model's ground state and spin waves (4 spins and 324 couplings per cell, supercells of some thousands of spins): 38 s on 16 vCPUs (AMD EPYC).", "Together these used 7.5 vCPU-hours."]}}